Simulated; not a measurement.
{"formula": "C4H4CuN3O3", "space_group": "Pnma", "property": "infrared spectrum", "method": {"name": "r²SCAN+rVV10, from the harmonic vibrations at Γ and the Born charges, with the response to a field in r²SCAN", "program": "dft", "known_error": "In our tests of r²SCAN on 200 measured infrared and Raman lines of 41 crystals, half of the frequencies were within 1.6% and nine in ten within 7%, soft ones worst, but no intensity was compared with a measurement."}, "notes": ["By symmetry, the optical modes are 25Ag + 20B1g + 25B2g + 20B3g, seen in Raman spectra alone; 24B1u + 19B2u + 24B3u, seen in infrared spectra alone; and 20Au, seen in neither.", "Only a few kinds of bond are examined in naming a mode's motion, so it may also stretch others.", "The lines are at their harmonic, transverse frequencies. Stability away from Γ wasn't calculated. Intensities are areas, averaged over directions and for a mole of the formula as it's written. A relative one has the largest as 100, and is null where symmetry forbids the line. Brackets give the direction of the field that is absorbed. Only the main shares of the kinetic energy are given.", "Harmonic stretches of bonds to H lie several per cent above the real ones.", "The remaining notes are on the crystal's structure and ground state.", "r²SCAN+rVV10 puts Cu's and Ag's filled d levels too high, so such a compound's gap is typically 0.6 to 1.1 eV too narrow, and can close."], "caution": "Some of these results are doubtful; see the notes after them.", "values": {"infrared_active_lines": 67, "strongest_line_cm-1": 1306, "its_intensity_km_per_mol": 1028, "total_intensity_km_per_mol": 2966, "highest_polar_longitudinal_frequency_cm-1": 3225, "lines": [{"frequency_cm-1": 32, "symmetry": "B1g", "relative_intensity": null, "raman_active": true, "kinetic_energy": "Cu 34%, C 25%, N 20%"}, {"frequency_cm-1": 43, "symmetry": "Au", "relative_intensity": null, "raman_active": false, "kinetic_energy": "O 32%, Cu 27%, C 21%"}, {"frequency_cm-1": 44, "symmetry": "Ag", "relative_intensity": null, "raman_active": true, "kinetic_energy": "Cu 50%, C 24%, N 15%"}, {"frequency_cm-1": 50, "symmetry": "B1u (∥ c)", "relative_intensity": 0, "raman_active": false, "kinetic_energy": "Cu 47%, C 26%, N 17%"}, {"frequency_cm-1": 56, "symmetry": "B2g", "relative_intensity": null, "raman_active": true, "kinetic_energy": "Cu 52%, C 26%"}, {"frequency_cm-1": 64, "symmetry": "B3g", "relative_intensity": null, "raman_active": true, "kinetic_energy": "Cu 45%, C 30%, N 18%"}, {"frequency_cm-1": 69, "symmetry": "B2u (∥ b)", "relative_intensity": 1, "raman_active": false, "kinetic_energy": "O 71%"}, {"frequency_cm-1": 73, "symmetry": "Au", "relative_intensity": null, "raman_active": false, "kinetic_energy": "O 53%, N 18%, Cu 17%"}, {"frequency_cm-1": 75, "symmetry": "B2g", "relative_intensity": null, "raman_active": true, "kinetic_energy": "Cu 44%, O 27%, N 16%"}, {"frequency_cm-1": 77, "symmetry": "B3u (∥ a)", "relative_intensity": 0, "raman_active": false, "kinetic_energy": "Cu 47%, C 22%"}, {"frequency_cm-1": 79, "symmetry": "Ag", "relative_intensity": null, "raman_active": true, "kinetic_energy": "O 69%, N 19%", "motion": "shifts NO₃ groups"}, {"frequency_cm-1": 82, "symmetry": "Ag", "relative_intensity": null, "raman_active": true, "kinetic_energy": "C 60%, H 15%", "motion": "turns C₄H₄N₂ groups"}, {"frequency_cm-1": 87, "symmetry": "B3u (∥ a)", "relative_intensity": 4, "raman_active": false, "kinetic_energy": "O 62%, Cu 22%"}, {"frequency_cm-1": 88, "symmetry": "B3g", "relative_intensity": null, "raman_active": true, "kinetic_energy": "O 82%, N 18%", "motion": "shifts NO₃ groups"}, {"frequency_cm-1": 92, "symmetry": "B1g", "relative_intensity": null, "raman_active": true, "kinetic_energy": "O 76%, N 15%"}, {"frequency_cm-1": 98, "symmetry": "Ag", "relative_intensity": null, "raman_active": true, "kinetic_energy": "Cu 53%, O 28%"}, {"frequency_cm-1": 108, "symmetry": "Au", "relative_intensity": null, "raman_active": false, "kinetic_energy": "O 91%", "motion": "turns NO₃ groups"}, {"frequency_cm-1": 108, "symmetry": "B2u (∥ b)", "relative_intensity": 0, "raman_active": false, "kinetic_energy": "O 92%", "motion": "turns NO₃ groups"}, {"frequency_cm-1": 109, "symmetry": "B3g", "relative_intensity": null, "raman_active": true, "kinetic_energy": "O 92%", "motion": "turns NO₃ groups"}, {"frequency_cm-1": 109, "symmetry": "B3u (∥ a)", "relative_intensity": 0, "raman_active": false, "kinetic_energy": "C 58%, Cu 18%", "motion": "turns C₄H₄N₂ groups"}, {"frequency_cm-1": 111, "symmetry": "B1u (∥ c)", "relative_intensity": 0, "raman_active": false, "kinetic_energy": "O 68%", "motion": "shifts NO₃ groups"}, {"frequency_cm-1": 112, "symmetry": "B1g", "relative_intensity": null, "raman_active": true, "kinetic_energy": "O 92%", "motion": "turns NO₃ groups"}, {"frequency_cm-1": 114, "symmetry": "B2g", "relative_intensity": null, "raman_active": true, "kinetic_energy": "O 57%, N 17%", "motion": "shifts NO₃ groups"}, {"frequency_cm-1": 127, "symmetry": "B1u (∥ c)", "relative_intensity": 0, "raman_active": false, "kinetic_energy": "C 49%, Cu 32%"}, {"frequency_cm-1": 128, "symmetry": "B2g", "relative_intensity": null, "raman_active": true, "kinetic_energy": "C 47%, O 30%"}, {"frequency_cm-1": 133, "symmetry": "B2u (∥ b)", "relative_intensity": 1, "raman_active": false, "kinetic_energy": "O 71%, N 16%", "motion": "turns NO₃ groups"}, {"frequency_cm-1": 138, "symmetry": "Au", "relative_intensity": null, "raman_active": false, "kinetic_energy": "O 91%", "motion": "turns NO₃ groups"}, {"frequency_cm-1": 141, "symmetry": "B3u (∥ a)", "relative_intensity": 0, "raman_active": false, "kinetic_energy": "C 33%, Cu 27%, O 26%"}, {"frequency_cm-1": 145, "symmetry": "Ag", "relative_intensity": null, "raman_active": true, "kinetic_energy": "O 49%, Cu 23%, C 18%"}, {"frequency_cm-1": 149, "symmetry": "B3g", "relative_intensity": null, "raman_active": true, "kinetic_energy": "O 96%", "motion": "turns NO₃ groups"}, {"frequency_cm-1": 150, "symmetry": "B1g", "relative_intensity": null, "raman_active": true, "kinetic_energy": "O 86%", "motion": "turns NO₃ groups"}, {"frequency_cm-1": 152, "symmetry": "B1u (∥ c)", "relative_intensity": 4, "raman_active": false, "kinetic_energy": "O 36%, Cu 23%, C 23%"}, {"frequency_cm-1": 154, "symmetry": "B2g", "relative_intensity": null, "raman_active": true, "kinetic_energy": "O 43%, C 28%, Cu 20%"}, {"frequency_cm-1": 158, "symmetry": "B3u (∥ a)", "relative_intensity": 2, "raman_active": false, "kinetic_energy": "O 47%, C 30%"}, {"frequency_cm-1": 160, "symmetry": "B1u (∥ c)", "relative_intensity": 0, "raman_active": false, "kinetic_energy": "O 56%, C 28%"}, {"frequency_cm-1": 162, "symmetry": "Ag", "relative_intensity": null, "raman_active": true, "kinetic_energy": "O 43%, Cu 28%"}, {"frequency_cm-1": 163, "symmetry": "B2g", "relative_intensity": null, "raman_active": true, "kinetic_energy": "O 40%, C 23%, N 17%"}, {"frequency_cm-1": 164, "symmetry": "B1u (∥ c)", "relative_intensity": 0, "raman_active": false, "kinetic_energy": "O 52%, C 25%"}, {"frequency_cm-1": 166, "symmetry": "Au", "relative_intensity": null, "raman_active": false, "kinetic_energy": "N 49%, C 25%", "motion": "turns C₄H₄N₂ groups"}, {"frequency_cm-1": 168, "symmetry": "B3u (∥ a)", "relative_intensity": 0, "raman_active": false, "kinetic_energy": "O 60%, N 16%, Cu 16%", "motion": "shifts NO₃ groups"}, {"frequency_cm-1": 177, "symmetry": "B2g", "relative_intensity": null, "raman_active": true, "kinetic_energy": "C 39%, O 38%"}, {"frequency_cm-1": 179, "symmetry": "B2u (∥ b)", "relative_intensity": 0, "raman_active": false, "kinetic_energy": "N 43%, C 22%, O 17%", "motion": "turns C₄H₄N₂ groups"}, {"frequency_cm-1": 186, "symmetry": "Ag", "relative_intensity": null, "raman_active": true, "kinetic_energy": "O 40%, C 34%"}, {"frequency_cm-1": 193, "symmetry": "Ag", "relative_intensity": null, "raman_active": true, "kinetic_energy": "C 45%, Cu 24%, N 21%", "motion": "shifts C₄H₄N₂ groups"}, {"frequency_cm-1": 198, "symmetry": "B3u (∥ a)", "relative_intensity": 0, "raman_active": false, "kinetic_energy": "C 34%, Cu 30%, N 18%"}, {"frequency_cm-1": 200, "symmetry": "B1u (∥ c)", "relative_intensity": 0, "raman_active": false, "kinetic_energy": "Cu 40%, C 34%, N 17%"}, {"frequency_cm-1": 200, "symmetry": "B2g", "relative_intensity": null, "raman_active": true, "kinetic_energy": "Cu 47%, C 24%"}, {"frequency_cm-1": 207, "symmetry": "B1g", "relative_intensity": null, "raman_active": true, "kinetic_energy": "C 45%, N 38%", "motion": "turns C₄H₄N₂ groups"}, {"frequency_cm-1": 209, "symmetry": "B3g", "relative_intensity": null, "raman_active": true, "kinetic_energy": "C 43%, N 41%", "motion": "turns C₄H₄N₂ groups"}, {"frequency_cm-1": 218, "symmetry": "Au", "relative_intensity": null, "raman_active": false, "kinetic_energy": "C 51%, N 34%", "motion": "turns C₄H₄N₂ groups"}, {"frequency_cm-1": 219, "symmetry": "B2u (∥ b)", "relative_intensity": 0, "raman_active": false, "kinetic_energy": "C 50%, N 34%", "motion": "turns C₄H₄N₂ groups"}, {"frequency_cm-1": 219, "symmetry": "B3g", "relative_intensity": null, "raman_active": true, "kinetic_energy": "N 45%, C 38%", "motion": "turns C₄H₄N₂ groups"}, {"frequency_cm-1": 226, "symmetry": "B1g", "relative_intensity": null, "raman_active": true, "kinetic_energy": "N 49%, C 34%", "motion": "turns C₄H₄N₂ groups"}, {"frequency_cm-1": 373, "symmetry": "B1g", "relative_intensity": null, "raman_active": true, "kinetic_energy": "C 64%, H 33%", "motion": "bends C₄H₄N₂ groups"}, {"frequency_cm-1": 382, "symmetry": "B3g", "relative_intensity": null, "raman_active": true, "kinetic_energy": "C 56%, H 24%", "motion": "bends C₄H₄N₂ groups"}, {"frequency_cm-1": 386, "symmetry": "Au", "relative_intensity": null, "raman_active": false, "kinetic_energy": "Cu 43%, C 37%"}, {"frequency_cm-1": 386, "symmetry": "B2u (∥ b)", "relative_intensity": 3, "raman_active": false, "kinetic_energy": "C 53%, H 22%, Cu 19%", "motion": "bends C₄H₄N₂ groups"}, {"frequency_cm-1": 390, "symmetry": "B3g", "relative_intensity": null, "raman_active": true, "kinetic_energy": "C 46%, Cu 30%"}, {"frequency_cm-1": 390, "symmetry": "B1g", "relative_intensity": null, "raman_active": true, "kinetic_energy": "Cu 43%, C 36%, N 16%", "motion": "stretches Cu–N"}, {"frequency_cm-1": 392, "symmetry": "B2u (∥ b)", "relative_intensity": 5, "raman_active": false, "kinetic_energy": "C 48%, Cu 26%, H 15%"}, {"frequency_cm-1": 400, "symmetry": "Au", "relative_intensity": null, "raman_active": false, "kinetic_energy": "C 65%, H 30%", "motion": "bends C₄H₄N₂ groups"}, {"frequency_cm-1": 485, "symmetry": "B1u (∥ c)", "relative_intensity": 6, "raman_active": false, "kinetic_energy": "N 71%", "motion": "bends C₄H₄N₂ groups"}, {"frequency_cm-1": 492, "symmetry": "B3u (∥ a)", "relative_intensity": 0, "raman_active": false, "kinetic_energy": "N 70%, C 16%", "motion": "bends C₄H₄N₂ groups"}, {"frequency_cm-1": 495, "symmetry": "Ag", "relative_intensity": null, "raman_active": true, "kinetic_energy": "N 74%", "motion": "bends C₄H₄N₂ groups"}, {"frequency_cm-1": 495, "symmetry": "B2g", "relative_intensity": null, "raman_active": true, "kinetic_energy": "N 74%", "motion": "bends C₄H₄N₂ groups"}, {"frequency_cm-1": 690, "symmetry": "B3u (∥ a)", "relative_intensity": 0, "raman_active": false, "kinetic_energy": "N 52%, C 42%", "motion": "bends C₄H₄N₂ groups"}, {"frequency_cm-1": 691, "symmetry": "B1u (∥ c)", "relative_intensity": 0, "raman_active": false, "kinetic_energy": "N 52%, C 42%", "motion": "bends C₄H₄N₂ groups"}, {"frequency_cm-1": 692, "symmetry": "Ag", "relative_intensity": null, "raman_active": true, "kinetic_energy": "N 51%, C 41%", "motion": "bends C₄H₄N₂ groups"}, {"frequency_cm-1": 694, "symmetry": "B2g", "relative_intensity": null, "raman_active": true, "kinetic_energy": "N 52%, C 41%", "motion": "bends C₄H₄N₂ groups"}, {"frequency_cm-1": 704, "symmetry": "B1g", "relative_intensity": null, "raman_active": true, "kinetic_energy": "C 85%", "motion": "bends C₄H₄N₂ groups"}, {"frequency_cm-1": 705, "symmetry": "Ag", "relative_intensity": null, "raman_active": true, "kinetic_energy": "O 93%", "motion": "bends NO₃ groups"}, {"frequency_cm-1": 705, "symmetry": "B3g", "relative_intensity": null, "raman_active": true, "kinetic_energy": "C 85%", "motion": "bends C₄H₄N₂ groups"}, {"frequency_cm-1": 706, "symmetry": "B2u (∥ b)", "relative_intensity": 0, "raman_active": false, "kinetic_energy": "C 85%", "motion": "bends C₄H₄N₂ groups"}, {"frequency_cm-1": 706, "symmetry": "B3u (∥ a)", "relative_intensity": 0, "raman_active": false, "kinetic_energy": "O 94%", "motion": "bends NO₃ groups"}, {"frequency_cm-1": 707, "symmetry": "Au", "relative_intensity": null, "raman_active": false, "kinetic_energy": "C 85%", "motion": "bends C₄H₄N₂ groups"}, {"frequency_cm-1": 711, "symmetry": "B2g", "relative_intensity": null, "raman_active": true, "kinetic_energy": "O 93%", "motion": "bends NO₃ groups"}, {"frequency_cm-1": 712, "symmetry": "B1u (∥ c)", "relative_intensity": 0, "raman_active": false, "kinetic_energy": "O 94%", "motion": "bends NO₃ groups"}, {"frequency_cm-1": 736, "symmetry": "B3u (∥ a)", "relative_intensity": 0, "raman_active": false, "kinetic_energy": "O 92%", "motion": "bends NO₃ groups"}, {"frequency_cm-1": 737, "symmetry": "Ag", "relative_intensity": null, "raman_active": true, "kinetic_energy": "O 92%", "motion": "bends NO₃ groups"}, {"frequency_cm-1": 737, "symmetry": "B1u (∥ c)", "relative_intensity": 0, "raman_active": false, "kinetic_energy": "O 92%", "motion": "bends NO₃ groups"}, {"frequency_cm-1": 737, "symmetry": "B2g", "relative_intensity": null, "raman_active": true, "kinetic_energy": "O 93%", "motion": "bends NO₃ groups"}, {"frequency_cm-1": 748, "symmetry": "Au", "relative_intensity": null, "raman_active": false, "kinetic_energy": "C 45%, N 39%, H 16%", "motion": "bends C₄H₄N₂ groups"}, {"frequency_cm-1": 751, "symmetry": "B2u (∥ b)", "relative_intensity": 0, "raman_active": false, "kinetic_energy": "C 46%, N 39%, H 15%", "motion": "bends C₄H₄N₂ groups"}, {"frequency_cm-1": 753, "symmetry": "B3g", "relative_intensity": null, "raman_active": true, "kinetic_energy": "C 46%, N 40%", "motion": "bends C₄H₄N₂ groups"}, {"frequency_cm-1": 756, "symmetry": "B1g", "relative_intensity": null, "raman_active": true, "kinetic_energy": "C 47%, N 40%", "motion": "bends C₄H₄N₂ groups"}, {"frequency_cm-1": 810, "symmetry": "Au", "relative_intensity": null, "raman_active": false, "kinetic_energy": "N 77%, O 23%", "motion": "bends NO₃ groups"}, {"frequency_cm-1": 811, "symmetry": "B3g", "relative_intensity": null, "raman_active": true, "kinetic_energy": "N 77%, O 23%", "motion": "bends NO₃ groups"}, {"frequency_cm-1": 811, "symmetry": "B2u (∥ b)", "relative_intensity": 1, "raman_active": false, "kinetic_energy": "N 77%, O 22%", "motion": "bends NO₃ groups"}, {"frequency_cm-1": 812, "symmetry": "B1g", "relative_intensity": null, "raman_active": true, "kinetic_energy": "N 77%, O 23%", "motion": "bends NO₃ groups"}, {"frequency_cm-1": 820, "symmetry": "B1u (∥ c)", "relative_intensity": 5, "raman_active": false, "kinetic_energy": "H 80%, C 15%", "motion": "bends C₄H₄N₂ groups"}, {"frequency_cm-1": 826, "symmetry": "B3u (∥ a)", "relative_intensity": 2, "raman_active": false, "kinetic_energy": "H 81%", "motion": "bends C₄H₄N₂ groups"}, {"frequency_cm-1": 828, "symmetry": "B2g", "relative_intensity": null, "raman_active": true, "kinetic_energy": "H 82%", "motion": "bends C₄H₄N₂ groups"}, {"frequency_cm-1": 830, "symmetry": "Ag", "relative_intensity": null, "raman_active": true, "kinetic_energy": "H 82%", "motion": "bends C₄H₄N₂ groups"}, {"frequency_cm-1": 903, "symmetry": "Ag", "relative_intensity": null, "raman_active": true, "kinetic_energy": "H 78%, C 21%", "motion": "bends C₄H₄N₂ groups"}, {"frequency_cm-1": 912, "symmetry": "B2g", "relative_intensity": null, "raman_active": true, "kinetic_energy": "H 79%, C 21%", "motion": "bends C₄H₄N₂ groups"}, {"frequency_cm-1": 913, "symmetry": "B3u (∥ a)", "relative_intensity": 0, "raman_active": false, "kinetic_energy": "H 79%, C 20%", "motion": "bends C₄H₄N₂ groups"}, {"frequency_cm-1": 919, "symmetry": "B1u (∥ c)", "relative_intensity": 1, "raman_active": false, "kinetic_energy": "H 79%, C 20%", "motion": "bends C₄H₄N₂ groups"}, {"frequency_cm-1": 979, "symmetry": "Au", "relative_intensity": null, "raman_active": false, "kinetic_energy": "H 74%, C 25%", "motion": "bends C₄H₄N₂ groups"}, {"frequency_cm-1": 980, "symmetry": "B2u (∥ b)", "relative_intensity": 0, "raman_active": false, "kinetic_energy": "H 75%, C 25%", "motion": "bends C₄H₄N₂ groups"}, {"frequency_cm-1": 982, "symmetry": "B3g", "relative_intensity": null, "raman_active": true, "kinetic_energy": "H 72%, C 28%", "motion": "bends C₄H₄N₂ groups"}, {"frequency_cm-1": 983, "symmetry": "B1g", "relative_intensity": null, "raman_active": true, "kinetic_energy": "H 71%, C 29%", "motion": "bends C₄H₄N₂ groups"}, {"frequency_cm-1": 999, "symmetry": "B1g", "relative_intensity": null, "raman_active": true, "kinetic_energy": "H 73%, C 27%", "motion": "bends C₄H₄N₂ groups"}, {"frequency_cm-1": 999, "symmetry": "B3g", "relative_intensity": null, "raman_active": true, "kinetic_energy": "H 72%, C 28%", "motion": "bends C₄H₄N₂ groups"}, {"frequency_cm-1": 1001, "symmetry": "B2u (∥ b)", "relative_intensity": 0, "raman_active": false, "kinetic_energy": "H 69%, C 31%", "motion": "bends C₄H₄N₂ groups"}, {"frequency_cm-1": 1003, "symmetry": "Au", "relative_intensity": null, "raman_active": false, "kinetic_energy": "H 69%, C 31%", "motion": "bends C₄H₄N₂ groups"}, {"frequency_cm-1": 1052, "symmetry": "B1u (∥ c)", "relative_intensity": 0, "raman_active": false, "kinetic_energy": "C 53%, N 38%", "motion": "stretches C–C"}, {"frequency_cm-1": 1053, "symmetry": "B3u (∥ a)", "relative_intensity": 0, "raman_active": false, "kinetic_energy": "C 50%, N 35%"}, {"frequency_cm-1": 1054, "symmetry": "B2g", "relative_intensity": null, "raman_active": true, "kinetic_energy": "C 41%, N 30%, O 23%"}, {"frequency_cm-1": 1054, "symmetry": "Ag", "relative_intensity": null, "raman_active": true, "kinetic_energy": "C 44%, N 32%, O 19%"}, {"frequency_cm-1": 1057, "symmetry": "B1u (∥ c)", "relative_intensity": 1, "raman_active": false, "kinetic_energy": "O 97%", "motion": "stretches N–O symmetrically"}, {"frequency_cm-1": 1058, "symmetry": "B2g", "relative_intensity": null, "raman_active": true, "kinetic_energy": "O 76%", "motion": "stretches N–O symmetrically"}, {"frequency_cm-1": 1064, "symmetry": "B3u (∥ a)", "relative_intensity": 0, "raman_active": false, "kinetic_energy": "O 90%", "motion": "stretches N–O symmetrically"}, {"frequency_cm-1": 1064, "symmetry": "Ag", "relative_intensity": null, "raman_active": true, "kinetic_energy": "O 80%", "motion": "stretches N–O symmetrically"}, {"frequency_cm-1": 1083, "symmetry": "Au", "relative_intensity": null, "raman_active": false, "kinetic_energy": "N 58%, C 30%", "motion": "bends C₄H₄N₂ groups"}, {"frequency_cm-1": 1084, "symmetry": "B2u (∥ b)", "relative_intensity": 8, "raman_active": false, "kinetic_energy": "N 58%, C 29%", "motion": "bends C₄H₄N₂ groups"}, {"frequency_cm-1": 1085, "symmetry": "B3g", "relative_intensity": null, "raman_active": true, "kinetic_energy": "N 57%, C 30%", "motion": "bends C₄H₄N₂ groups"}, {"frequency_cm-1": 1085, "symmetry": "B1g", "relative_intensity": null, "raman_active": true, "kinetic_energy": "N 57%, C 30%", "motion": "bends C₄H₄N₂ groups"}, {"frequency_cm-1": 1104, "symmetry": "B3u (∥ a)", "relative_intensity": 1, "raman_active": false, "kinetic_energy": "H 51%, C 28%, N 20%"}, {"frequency_cm-1": 1106, "symmetry": "Ag", "relative_intensity": null, "raman_active": true, "kinetic_energy": "H 52%, C 28%, N 20%"}, {"frequency_cm-1": 1107, "symmetry": "B2g", "relative_intensity": null, "raman_active": true, "kinetic_energy": "H 52%, C 28%, N 20%"}, {"frequency_cm-1": 1108, "symmetry": "B1u (∥ c)", "relative_intensity": 0, "raman_active": false, "kinetic_energy": "H 51%, C 28%, N 20%"}, {"frequency_cm-1": 1126, "symmetry": "B2u (∥ b)", "relative_intensity": 0, "raman_active": false, "kinetic_energy": "C 58%, H 40%", "motion": "bends C₄H₄N₂ groups"}, {"frequency_cm-1": 1128, "symmetry": "B1g", "relative_intensity": null, "raman_active": true, "kinetic_energy": "C 57%, H 40%", "motion": "bends C₄H₄N₂ groups"}, {"frequency_cm-1": 1128, "symmetry": "Au", "relative_intensity": null, "raman_active": false, "kinetic_energy": "C 57%, H 40%", "motion": "bends C₄H₄N₂ groups"}, {"frequency_cm-1": 1131, "symmetry": "B3g", "relative_intensity": null, "raman_active": true, "kinetic_energy": "C 57%, H 41%", "motion": "bends C₄H₄N₂ groups"}, {"frequency_cm-1": 1232, "symmetry": "Ag", "relative_intensity": null, "raman_active": true, "kinetic_energy": "H 76%, C 16%", "motion": "bends C₄H₄N₂ groups"}, {"frequency_cm-1": 1240, "symmetry": "B1u (∥ c)", "relative_intensity": 4, "raman_active": false, "kinetic_energy": "H 81%, C 17%", "motion": "bends C₄H₄N₂ groups"}, {"frequency_cm-1": 1240, "symmetry": "B2g", "relative_intensity": null, "raman_active": true, "kinetic_energy": "H 81%, C 18%", "motion": "bends C₄H₄N₂ groups"}, {"frequency_cm-1": 1242, "symmetry": "B3u (∥ a)", "relative_intensity": 0, "raman_active": false, "kinetic_energy": "H 81%, C 18%", "motion": "bends C₄H₄N₂ groups"}, {"frequency_cm-1": 1264, "symmetry": "Ag", "relative_intensity": null, "raman_active": true, "kinetic_energy": "C 53%, N 37%", "motion": "stretches C–N antisymmetrically"}, {"frequency_cm-1": 1266, "symmetry": "B2g", "relative_intensity": null, "raman_active": true, "kinetic_energy": "C 52%, N 38%", "motion": "stretches C–N antisymmetrically"}, {"frequency_cm-1": 1268, "symmetry": "B3u (∥ a)", "relative_intensity": 2, "raman_active": false, "kinetic_energy": "C 52%, N 37%", "motion": "stretches C–N antisymmetrically"}, {"frequency_cm-1": 1271, "symmetry": "B1u (∥ c)", "relative_intensity": 0, "raman_active": false, "kinetic_energy": "C 51%, N 38%", "motion": "stretches C–N antisymmetrically"}, {"frequency_cm-1": 1306, "symmetry": "B3u (∥ a)", "relative_intensity": 100, "raman_active": false, "kinetic_energy": "N 71%, O 28%", "motion": "stretches N–O antisymmetrically"}, {"frequency_cm-1": 1307, "symmetry": "Ag", "relative_intensity": null, "raman_active": true, "kinetic_energy": "N 66%, O 25%", "motion": "stretches N–O antisymmetrically"}, {"frequency_cm-1": 1326, "symmetry": "B2g", "relative_intensity": null, "raman_active": true, "kinetic_energy": "N 69%, O 28%", "motion": "stretches N–O antisymmetrically"}, {"frequency_cm-1": 1328, "symmetry": "B1u (∥ c)", "relative_intensity": 6, "raman_active": false, "kinetic_energy": "N 69%, O 29%", "motion": "stretches N–O antisymmetrically"}, {"frequency_cm-1": 1354, "symmetry": "B3g", "relative_intensity": null, "raman_active": true, "kinetic_energy": "H 78%, N 20%", "motion": "bends C₄H₄N₂ groups"}, {"frequency_cm-1": 1355, "symmetry": "Au", "relative_intensity": null, "raman_active": false, "kinetic_energy": "H 78%, N 19%", "motion": "bends C₄H₄N₂ groups"}, {"frequency_cm-1": 1355, "symmetry": "B1g", "relative_intensity": null, "raman_active": true, "kinetic_energy": "H 78%, N 19%", "motion": "bends C₄H₄N₂ groups"}, {"frequency_cm-1": 1355, "symmetry": "B2u (∥ b)", "relative_intensity": 0, "raman_active": false, "kinetic_energy": "H 78%, N 19%", "motion": "bends C₄H₄N₂ groups"}, {"frequency_cm-1": 1427, "symmetry": "B1u (∥ c)", "relative_intensity": 83, "raman_active": false, "kinetic_energy": "N 65%, O 28%", "motion": "stretches N–O antisymmetrically"}, {"frequency_cm-1": 1444, "symmetry": "Ag", "relative_intensity": null, "raman_active": true, "kinetic_energy": "N 52%, O 22%", "motion": "stretches N–O antisymmetrically"}, {"frequency_cm-1": 1445, "symmetry": "B2g", "relative_intensity": null, "raman_active": true, "kinetic_energy": "N 43%, C 21%, H 19%", "motion": "stretches N–O antisymmetrically"}, {"frequency_cm-1": 1448, "symmetry": "B3u (∥ a)", "relative_intensity": 0, "raman_active": false, "kinetic_energy": "N 52%, O 22%, C 17%", "motion": "stretches N–O antisymmetrically"}, {"frequency_cm-1": 1454, "symmetry": "B1u (∥ c)", "relative_intensity": 0, "raman_active": false, "kinetic_energy": "C 46%, H 40%"}, {"frequency_cm-1": 1455, "symmetry": "Ag", "relative_intensity": null, "raman_active": true, "kinetic_energy": "C 36%, H 30%, N 26%"}, {"frequency_cm-1": 1455, "symmetry": "B3u (∥ a)", "relative_intensity": 16, "raman_active": false, "kinetic_energy": "C 33%, H 33%, N 25%"}, {"frequency_cm-1": 1458, "symmetry": "B2g", "relative_intensity": null, "raman_active": true, "kinetic_energy": "N 35%, C 28%, H 24%"}, {"frequency_cm-1": 1494, "symmetry": "Au", "relative_intensity": null, "raman_active": false, "kinetic_energy": "H 50%, C 40%"}, {"frequency_cm-1": 1496, "symmetry": "B3g", "relative_intensity": null, "raman_active": true, "kinetic_energy": "H 49%, C 40%"}, {"frequency_cm-1": 1496, "symmetry": "B2u (∥ b)", "relative_intensity": 16, "raman_active": false, "kinetic_energy": "H 49%, C 40%"}, {"frequency_cm-1": 1498, "symmetry": "B1g", "relative_intensity": null, "raman_active": true, "kinetic_energy": "H 46%, C 42%"}, {"frequency_cm-1": 1503, "symmetry": "B3g", "relative_intensity": null, "raman_active": true, "kinetic_energy": "C 53%, N 38%", "motion": "stretches C–N antisymmetrically"}, {"frequency_cm-1": 1504, "symmetry": "B1g", "relative_intensity": null, "raman_active": true, "kinetic_energy": "C 52%, N 36%", "motion": "stretches C–N antisymmetrically"}, {"frequency_cm-1": 1504, "symmetry": "Au", "relative_intensity": null, "raman_active": false, "kinetic_energy": "C 53%, N 38%", "motion": "stretches C–N antisymmetrically"}, {"frequency_cm-1": 1504, "symmetry": "B2u (∥ b)", "relative_intensity": 0, "raman_active": false, "kinetic_energy": "C 53%, N 38%", "motion": "stretches C–N antisymmetrically"}, {"frequency_cm-1": 1631, "symmetry": "B1u (∥ c)", "relative_intensity": 0, "raman_active": false, "kinetic_energy": "C 77%"}, {"frequency_cm-1": 1633, "symmetry": "B2g", "relative_intensity": null, "raman_active": true, "kinetic_energy": "C 77%"}, {"frequency_cm-1": 1635, "symmetry": "Ag", "relative_intensity": null, "raman_active": true, "kinetic_energy": "C 76%"}, {"frequency_cm-1": 1635, "symmetry": "B3u (∥ a)", "relative_intensity": 0, "raman_active": false, "kinetic_energy": "C 76%, H 15%"}, {"frequency_cm-1": 3192, "symmetry": "B1g", "relative_intensity": null, "raman_active": true, "kinetic_energy": "H 92%", "motion": "stretches C–H"}, {"frequency_cm-1": 3192, "symmetry": "B3g", "relative_intensity": null, "raman_active": true, "kinetic_energy": "H 92%", "motion": "stretches C–H"}, {"frequency_cm-1": 3192, "symmetry": "B2u (∥ b)", "relative_intensity": 0, "raman_active": false, "kinetic_energy": "H 92%", "motion": "stretches C–H"}, {"frequency_cm-1": 3192, "symmetry": "Au", "relative_intensity": null, "raman_active": false, "kinetic_energy": "H 92%", "motion": "stretches C–H"}, {"frequency_cm-1": 3204, "symmetry": "B2g", "relative_intensity": null, "raman_active": true, "kinetic_energy": "H 91%", "motion": "stretches C–H"}, {"frequency_cm-1": 3204, "symmetry": "Ag", "relative_intensity": null, "raman_active": true, "kinetic_energy": "H 91%", "motion": "stretches C–H"}, {"frequency_cm-1": 3204, "symmetry": "B1u (∥ c)", "relative_intensity": 0, "raman_active": false, "kinetic_energy": "H 91%", "motion": "stretches C–H"}, {"frequency_cm-1": 3204, "symmetry": "B3u (∥ a)", "relative_intensity": 0, "raman_active": false, "kinetic_energy": "H 91%", "motion": "stretches C–H"}, {"frequency_cm-1": 3215, "symmetry": "B2u (∥ b)", "relative_intensity": 1, "raman_active": false, "kinetic_energy": "H 92%", "motion": "stretches C–H"}, {"frequency_cm-1": 3215, "symmetry": "Au", "relative_intensity": null, "raman_active": false, "kinetic_energy": "H 92%", "motion": "stretches C–H"}, {"frequency_cm-1": 3215, "symmetry": "B1g", "relative_intensity": null, "raman_active": true, "kinetic_energy": "H 92%", "motion": "stretches C–H"}, {"frequency_cm-1": 3215, "symmetry": "B3g", "relative_intensity": null, "raman_active": true, "kinetic_energy": "H 92%", "motion": "stretches C–H"}, {"frequency_cm-1": 3224, "symmetry": "B1u (∥ c)", "relative_intensity": 0, "raman_active": false, "kinetic_energy": "H 91%", "motion": "stretches C–H"}, {"frequency_cm-1": 3225, "symmetry": "B3u (∥ a)", "relative_intensity": 2, "raman_active": false, "kinetic_energy": "H 91%", "motion": "stretches C–H"}, {"frequency_cm-1": 3225, "symmetry": "B2g", "relative_intensity": null, "raman_active": true, "kinetic_energy": "H 91%", "motion": "stretches C–H"}, {"frequency_cm-1": 3225, "symmetry": "Ag", "relative_intensity": null, "raman_active": true, "kinetic_energy": "H 91%", "motion": "stretches C–H"}]}, "structure": {"cell": {"a": 8.135, "b": 6.48, "c": 11.394}, "sites": [["Cu", "4c", 0.0748, 0.25, 0.1603], ["C", "8d", 0.0815, 0.1436, 0.8406], ["C", "8d", 0.1801, 0.6437, 0.0856], ["O", "4c", 0.118, 0.25, 0.3537], ["O", "4c", 0.3569, 0.25, 0.1812], ["O", "4c", 0.4447, 0.25, 0.0002], ["N", "4c", 0.4728, 0.25, 0.1068], ["N", "8d", 0.0523, 0.5341, 0.1276], ["H", "8d", 0.1889, 0.0567, 0.814], ["H", "8d", 0.215, 0.0597, 0.5524]], "relaxed_in": "r²SCAN+rVV10", "starting_structure": "a measured one from the Crystallography Open Database"}, "ground_state": {"method": "r²SCAN+rVV10", "program": "dft", "energy_above_hull_meV_per_atom": 481, "magnetic_order": "none"}, "notes_on_the_results": {"notes": ["The second strongest line, at 1427 cm⁻¹, is 83% as strong as the strongest, so a small error could make them change places.", "The Born charges, as means over directions and each element's atoms, are 0.20 for Cu, 0.00 for C, −1.13 for O, 0.86 for N and 0.15 for H. A line's dipole needn't follow from the mean Born charges, since their principal values run from −1.60 to 1.28 for Cu, from −0.46 to 0.36 for C, from −2.22 to −0.19 for O and from −0.35 to 3.10 for N.", "The lowest vibration at Γ, at 32 cm⁻¹, is too near zero to tell whether the crystal would distort.", "The remaining notes are on the crystal's structure and ground state.", "Its volume ends 5% smaller than in the measured structure from which it began. The calculation leaves out thermal and zero-point expansion."]}, "run_times": {"this_property": ["r²SCAN+rVV10 finite-difference Γ-point phonons with their ground state (60 atoms, 54 k-points): 24 min on 16 vCPUs (Intel Xeon).", "r²SCAN DFPT permittivity and Born charges with their ground state (60 atoms, 54 k-points, further k-points of its own for the field's response): 2.0 min on 16 vCPUs (Intel Xeon).", "Together these used 6.8 vCPU-hours."]}}